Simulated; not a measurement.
{"material": "a (100) superlattice of rutile TiO₂ and SnO₂, with 1 and 3 planes of cations in turn, stress-free", "wanted": "its energy against competing phases", "series": ["a (hkl) superlattice of rutile TiO₂ and SnO₂, with 1 and 3 planes of cations in turn, stress-free: the layers' plane changes", "a (100) superlattice of rutile TiO₂ and SnO₂, stress-free: the number of planes of each changes", "a (100) superlattice of rutile TiO₂ and another oxide, with 1 and 3 planes of cations in turn, stress-free: that oxide changes"], "method": "Plane-wave PAW DFT in VASP 6.6.1 (a patched build, r10), at 0 K and without spin, in a neutral periodic cell, Ti₂Sn₆O₁₆. It has a cutoff of 600 eV, mostly the GW potentials, a correction for Pulay stress, and 12 k-points, moved a quarter of a step off Γ. The learned potential PET-MAD searched for distortions from 34 shaken starts, and PBEsol relaxed its lowest 2 minima and went on from the lowest. Each functional relaxed the atoms and the lattice itself, and went on downhill wherever a vibration at Γ was unstable, alone or with a strain, whose stiffness was taken from the learned potential. So only distortions with this cell's period were tried. Each other phase has its own search and relaxations, in a cell and on a k-mesh of its own. HSE06's energies are for the r²SCAN+rVV10 structures, as PBEsol's on a fine k-mesh plus the hybrid's change from it on a coarse one.", "definitions": "A formula unit is that of the undoped host, TiO₂, with its share of any added or missing atoms. Energies have no zero-point or thermal part, and no surfaces. A cell's framework is the bonds of the cations on Ti's sites, up to 1.3 times each one's mean length. The cell counts as its phase while it keeps most of the ideal framework's bonds, gains few others, and keeps roughly its shape, so it may be tilted, distorted, or rebuilt around a dopant. Coordinations are Hoppe's effective ones. Other compounds of these elements, which weren't tried, may lie lower.", "known_errors": ["Against measurements, where the first method is judged by marks that were set beforehand.", "The enthalpy from undoped rutile to anatase, brookite and α-PbO₂-type TiO₂, in r²SCAN+rVV10, PBEsol, the LDA and HSE06: 3 changes are off by 169%, 287%, 240% and 305% of their mean size (mark 50%); the sign is right in 0, 0, 0 and 0 of 3 (mark 100%). That misses.", "No superlattice has a check against measurements.", "No energy of splitting has a check against measurements.", "In four cases, finer k-meshes moved these energies by up to 1.5 meV per formula unit (6% of that difference), and HSE06's by up to 4 meV (1% of that one).", "The learned potential slightly favours polar forms. Of the first 135 cells that were searched again from another seed, two ended lower, by 1 and 4 meV per formula unit. "], "a_formula_unit_could_split_into": {"rutile TiO₂": 0.25, "rutile SnO₂": 0.75}, "its energy over the compounds into which it could split, in meV per formula unit": {"r²SCAN+rVV10": 42.6, "PBEsol": 43.1, "LDA": 49.0, "HSE06": 41.2, "methods_agree_on_the_sign": "yes"}, "each_phase_in_r²SCAN+rVV10": {"rutile": {"space_group": "P2", "a_b_c_A": [4.713, 4.712, 3.146], "volume_per_formula_unit_A3": 34.93, "mean_bond_A_and_coordination": {"Ti": [1.948, 5.3], "Sn": [2.055, 6.0]}, "framework's_bonds": {"ideal": 48, "lost": 0, "new": 0}, "largest_shift_from_an_ideal_site_A": 0.18, "HSE06_gap_eV": 3.51}, "rutile TiO₂": {"space_group": "P4_2/mnm", "a_b_c_A": [4.584, 4.584, 2.951], "volume_per_formula_unit_A3": 31.0, "mean_bond_A_and_coordination": {"Ti": [1.954, 6.0]}, "framework's_bonds": {"ideal": 48, "lost": 0, "new": 0}, "largest_shift_from_an_ideal_site_A": 0.0, "HSE06_gap_eV": 3.4}, "rutile SnO₂": {"space_group": "P4_2/mnm", "a_b_c_A": [4.747, 4.747, 3.201], "volume_per_formula_unit_A3": 36.07, "mean_bond_A_and_coordination": {"Sn": [2.061, 6.0]}, "framework's_bonds": {"ideal": 48, "lost": 0, "new": 0}, "largest_shift_from_an_ideal_site_A": 0.01, "HSE06_gap_eV": 2.91}}, "run_times": ["a search with the learned potential PET-MAD, 3 runs (24 atoms): 56 to 167 s each on 16 vCPUs (AMD EPYC, Intel Xeon).", "PBEsol relaxation in VASP, 9 runs (24 atoms): 154 to 585 s each on 16 vCPUs (AMD EPYC, Intel Xeon).", "PBEsol forces on displaced atoms in VASP, 12 runs (24 atoms): 512 to 1,338 s each on 16 vCPUs (AMD EPYC, Intel Xeon).", "r²SCAN+rVV10 relaxation in VASP, 4 runs (24 atoms): 811 to 1,492 s each on 16 vCPUs (AMD EPYC).", "PBEsol permittivity and Born charges by perturbation theory in VASP, 4 runs (24 atoms): 1,226 to 1,716 s each on 16 vCPUs (AMD EPYC).", "r²SCAN+rVV10 forces on displaced atoms in VASP, 8 runs (24 atoms): 565 to 862 s each on 16 vCPUs (AMD EPYC, Intel Xeon).", "r²SCAN+rVV10 relaxation under constant forces in VASP (24 atoms): 733 s on 16 vCPUs (Intel Xeon).", "r²SCAN+rVV10 levels on a fine mesh in VASP (24 atoms): 625 s on 16 vCPUs (AMD EPYC).", "PBEsol relaxation under constant forces in VASP (24 atoms): 198 s on 16 vCPUs (Intel Xeon).", "PBEsol levels on a fine mesh in VASP, 4 runs (24 atoms): 229 to 420 s each on 16 vCPUs (AMD EPYC, Intel Xeon).", "LDA relaxation in VASP, 3 runs (24 atoms): 216 to 877 s each on 16 vCPUs (AMD EPYC, Intel Xeon).", "LDA forces on displaced atoms in VASP, 4 runs (24 atoms): 220 to 674 s each on 16 vCPUs (AMD EPYC, Intel Xeon).", "LDA permittivity and Born charges by perturbation theory in VASP (24 atoms): 1,235 s on 16 vCPUs (AMD EPYC).", "LDA relaxation under constant forces in VASP (24 atoms): 161 s on 16 vCPUs (Intel Xeon).", "LDA levels on a fine mesh in VASP (24 atoms): 295 s on 16 vCPUs (AMD EPYC).", "HSE06 single point in VASP, 3 runs (24 atoms): 589 to 667 s each on 32 vCPUs (AMD EPYC, Intel Xeon).", "dielectric-dependent hybrid single point in VASP (24 atoms): 757 s on 32 vCPUs (Intel Xeon)."]}